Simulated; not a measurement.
{"material": "amorphous SiO₂/largely crystalline HfO₂ with an oxide layer of 50% Mg and 50% Ti", "family": "dipole layers between amorphous silica and largely crystalline hafnia", "design": {"dopant": "Mg", "codopant": "Ti", "share": 50}, "added_cations_1e14_per_cm2": {"Mg": 3.63, "Ti": 3.63}, "method": "Learned potentials made this structure. NEP89 quenched the two films, and PET-MAD relaxed them, and then, with every mass set to 25 u, melted the middle of the stack at 5000 K, held it at 3200 K for 4.5 ps, cooled it to 1400 K in 9 ps and then to 100 K, and relaxed it. r²SCAN at 500 eV (PAW, Γ point, dipole correction) then relaxed it for up to 12 steps, towards 0.12 eV/Å. Atoms tagged 0 stayed where the potentials put them, and those tagged 2 moved as one body. The undoped stacks' and crystalline oxides' values were calculated beforehand in the DFT code, with the same PAW files. A threshold shift is the vacuum step of a blank, which is the same stack with a layer of HfO₂, less this stack's.", "check_against_measurements": "This method missed its check: for six elements, differences between mean shifts were 0.32 V off, where 0.25 was allowed and predicting no change gives 0.44. That supports a large change's direction, and not its size. The other quantities are unchecked. Measured with Ti alone, in other stacks: about +0.25 V for 1 nm of its oxide (Maeng et al., Applied Physics Letters 96, 082905, 2010).", "limits": "There is no silicon channel, gate metal or fixed charge, and the layer was put at the interface by hand. The potentials have no explicit long-range electrostatics. PET-MAD's energies favour large dipoles more than r²SCAN's do, so it probably exaggerates differences between layers. The slab's free faces can set its gap. The melt's height is fixed by an assumed volume for each oxide, which the added thickness mostly repeats.", "note": "This is one small glass. Its step scatters from glass to glass by 0.6 to 1.2 V, depending on the layer, so only the mean of many is a prediction. A state's shares are as the DFT code divides it among the atoms, and another division would give other shares.", "zero_of_the_shifts": "The blank only adds HfO₂ to HfO₂, which should shift nothing, yet its vacuum step lies 0.26 ± 0.05 V from that of the stack with no layer, for an unknown cause. So the zero of these shifts is unsure by about that much, and those from the blank were mostly more negative than the measured ones. This layer's mean shift is negative from the blank and positive from the stack with no layer, so the calculation doesn't show which way it moves a threshold.", "threshold_shift_of_all_cells_V": {"mean": -0.203, "standard_error": 0.084, "cells": 128, "mean_from_the_stack_with_no_layer": 0.062}, "r2SCAN": {"vacuum_step_hafnia_less_silica_eV": -1.7, "slab_gap_eV": 3.465, "highest_filled_state_shares": {"O": 0.94, "Si": 0.04, "Hf": 0.0, "Ti": 0.0, "Mg": 0.02}, "lowest_empty_state_shares": {"O": 0.21, "Si": 0.01, "Hf": 0.02, "Ti": 0.75, "Mg": 0.0}, "threshold_shift_V": 0.335, "largest_force_left_eV_per_angstrom": 0.073, "dopants": {"Mg": {"effective_coordination_number": 4.13, "oxygen_bond_angstrom": 2.02, "share_of_its_oxygens_on_Si": 0.47, "share_of_its_oxygens_on_Hf": 0.47}, "Ti": {"effective_coordination_number": 4.1, "oxygen_bond_angstrom": 1.842, "share_of_its_oxygens_on_Si": 0.31, "share_of_its_oxygens_on_Hf": 0.56}}, "Si_O_Si_bridges": 41, "oxygens_on_one_Si": 14, "O_O_bonds": 0}, "structure_from_the_learned_potentials": {"cell_angstrom": [10.5, 10.5, 29.0], "elements": "O O O O O Si Si O Si Si Si Si O O O O O O Si O O O Si O Si Si O Si Si O O O O O O Si O O O O Si O O O O Si Si Si O O O Si Si Si O O O O O O O Si O O O Si O O Si Si O O Hf O O O Hf Hf O O O O Hf O O Hf O O Hf O Hf O O O Hf O O O O O Hf Hf O O O O O O O Hf O O O O O O O Hf Hf Hf Hf O O O O O Hf O O Hf Hf O O Hf Hf O O Hf Hf O Hf Hf O O O O Ti Mg O O Mg Ti O Mg O Ti O Ti O Mg O O O O", "tags": "00011101110100101100001110110011101000110001010010101100001001111000111112211211212111211122221112222112222221121112112221112222221211211211122111111111111111111111", "positions_angstrom": [[0.65, 7.372, 8.898], [7.923, 1.244, 9.127], [8.606, 9.774, 6.114], [0.623, 2.315, 14.553], [3.068, 1.213, 11.033], [8.416, 6.311, 9.969], [7.054, 9.508, 6.556], [7.458, 5.797, 11.167], [7.972, 2.825, 9.477], [6.264, 4.703, 11.222], [3.577, 5.791, 7.489], [4.363, 7.059, 15.534], [9.646, 9.429, 8.421], [1.666, 3.479, 5.562], [9.026, 7.745, 10.386], [0.365, 2.667, 7.66], [0.088, 4.519, 12.063], [2.353, 5.734, 11.52], [6.63, 6.561, 7.292], [2.725, 1.775, 7.183], [2.504, 6.864, 6.89], [7.392, 6.573, 8.736], [3.816, 1.399, 12.488], [1.236, 3.132, 10.165], [6.544, 2.65, 13.307], [6.426, 0.661, 8.864], [5.527, 0.286, 10.121], [10.379, 4.005, 10.547], [10.016, 9.482, 6.853], [9.395, 3.806, 5.789], [9.21, 2.91, 10.493], [9.685, 5.274, 9.754], [4.494, 5.487, 15.143], [0.58, 0.2, 6.67], [5.978, 7.355, 15.646], [1.262, 1.297, 7.673], [8.175, 3.65, 8.102], [7.003, 2.709, 5.863], [6.669, 3.447, 10.262], [3.742, 7.69, 10.336], [0.353, 3.848, 6.513], [1.536, 0.612, 9.102], [5.041, 6.431, 7.58], [5.329, 1.914, 12.538], [3.737, 4.37, 6.743], [1.214, 5.542, 12.644], [5.783, 1.675, 6.172], [3.136, 2.977, 6.178], [0.463, 6.917, 16.913], [4.432, 2.27, 5.445], [2.914, 2.452, 13.295], [7.929, 3.869, 6.515], [3.457, 6.121, 10.371], [1.514, 1.535, 10.533], [6.676, 9.743, 8.129], [6.801, 7.912, 6.387], [5.627, 1.62, 7.806], [6.175, 0.134, 5.73], [2.724, 3.158, 15.841], [0.434, 5.36, 7.13], [0.163, 8.031, 6.437], [10.252, 8.499, 9.624], [0.616, 9.092, 10.867], [6.349, 4.25, 12.837], [1.75, 4.751, 13.97], [0.928, 6.899, 7.343], [2.892, 5.455, 8.92], [7.207, 5.324, 6.405], [3.11, 9.698, 14.351], [2.004, 3.202, 14.396], [4.822, 5.277, 10.826], [0.525, 6.963, 13.011], [10.359, 2.091, 16.614], [1.504, 0.084, 21.542], [10.248, 8.189, 23.552], [10.25, 4.069, 16.708], [8.548, 0.601, 19.329], [3.251, 1.501, 22.026], [9.874, 6.644, 19.921], [0.418, 0.18, 17.244], [6.752, 0.131, 23.497], [9.014, 1.271, 15.3], [10.249, 6.749, 22.029], [7.96, 2.039, 12.848], [8.356, 5.799, 17.962], [8.476, 4.72, 19.619], [5.0, 7.864, 21.739], [3.74, 8.216, 14.587], [1.314, 0.053, 19.096], [6.851, 10.08, 15.302], [5.0, 9.337, 23.127], [8.511, 5.336, 21.543], [3.25, 0.132, 23.499], [8.497, 7.862, 21.741], [5.478, 10.395, 19.008], [5.25, 8.671, 17.77], [8.355, 5.533, 15.152], [6.746, 8.19, 23.555], [5.0, 2.615, 21.735], [6.752, 5.38, 23.498], [5.001, 4.087, 23.126], [1.538, 3.655, 19.566], [8.447, 8.122, 17.051], [10.253, 5.38, 23.502], [3.251, 5.382, 23.5], [3.251, 8.192, 23.553], [8.512, 0.084, 21.543], [1.503, 5.334, 21.543], [10.253, 0.13, 23.5], [8.408, 7.746, 19.184], [10.124, 3.756, 19.792], [8.501, 2.613, 21.74], [3.289, 2.919, 20.189], [10.37, 1.243, 19.948], [2.135, 5.085, 18.368], [1.5, 7.862, 21.742], [6.705, 1.175, 19.941], [3.422, 1.586, 17.093], [3.249, 6.752, 22.028], [6.748, 6.751, 22.029], [1.501, 9.337, 23.128], [4.396, 3.195, 17.817], [1.593, 9.484, 13.804], [3.37, 0.323, 18.863], [5.005, 0.088, 21.542], [10.252, 2.94, 23.55], [8.501, 9.336, 23.128], [6.749, 2.941, 23.552], [1.503, 2.612, 21.738], [1.503, 4.086, 23.127], [7.185, 1.297, 16.278], [3.253, 2.94, 23.552], [6.927, 6.442, 19.978], [4.974, 3.938, 19.578], [6.75, 1.503, 22.027], [9.6, 9.377, 19.174], [7.35, 10.29, 17.82], [8.504, 4.086, 23.127], [5.14, 7.292, 19.266], [6.868, 3.622, 19.665], [9.688, 1.239, 13.313], [10.252, 1.499, 22.026], [5.002, 5.337, 21.541], [5.344, 0.984, 17.242], [3.34, 6.961, 16.84], [9.486, 9.767, 13.195], [9.462, 5.682, 16.478], [3.656, 4.745, 16.852], [3.88, 10.359, 13.044], [5.024, 5.549, 18.391], [6.468, 5.27, 14.774], [0.376, 8.768, 12.667], [1.587, 2.155, 18.128], [4.184, 9.522, 10.477], [6.642, 8.857, 19.82], [1.971, 6.946, 18.079], [8.619, 1.984, 17.734], [6.81, 8.8, 16.518], [0.508, 1.21, 11.758], [10.36, 8.808, 17.199], [3.272, 7.093, 19.854], [1.529, 8.654, 18.54], [3.153, 0.208, 15.602], [6.447, 2.73, 14.935]]}, "structure_after_r2SCAN": {"cell_angstrom": [10.5, 10.5, 29.0], "elements": "O O O O O Si Si O Si Si Si Si O O O O O O Si O O O Si O Si Si O Si Si O O O O O O Si O O O O Si O O O O Si Si Si O O O Si Si Si O O O O O O O Si O O O Si O O Si Si O O Hf O O O Hf Hf O O O O Hf O O Hf O O Hf O Hf O O O Hf O O O O O Hf Hf O O O O O O O Hf O O O O O O O Hf Hf Hf Hf O O O O O Hf O O Hf Hf O O Hf Hf O O Hf Hf O Hf Hf O O O O Ti Mg O O Mg Ti O Mg O Ti O Ti O Mg O O O O", "tags": "00011101110100101100001110110011101000110001010010101100001001111000111112211211212111211122221112222112222221121112112221112222221211211211122111111111111111111111", "positions_angstrom": [[0.65, 7.372, 8.898], [7.923, 1.244, 9.127], [8.606, 9.774, 6.114], [0.703, 2.252, 14.38], [3.186, 1.515, 10.806], [8.401, 6.336, 9.974], [7.054, 9.508, 6.556], [7.416, 5.827, 11.152], [7.986, 2.818, 9.462], [6.266, 4.686, 11.173], [3.577, 5.791, 7.489], [4.466, 6.999, 15.158], [9.646, 9.429, 8.421], [1.666, 3.479, 5.562], [9.022, 7.768, 10.392], [0.365, 2.667, 7.66], [0.067, 4.507, 12.041], [2.323, 5.737, 11.483], [6.63, 6.561, 7.292], [2.725, 1.775, 7.183], [2.504, 6.864, 6.89], [7.392, 6.573, 8.736], [3.899, 1.443, 12.251], [1.234, 3.215, 10.086], [6.626, 2.612, 13.21], [6.426, 0.661, 8.864], [5.576, 0.273, 10.151], [10.372, 4.034, 10.511], [10.016, 9.482, 6.853], [9.395, 3.806, 5.789], [9.232, 2.911, 10.46], [9.659, 5.304, 9.75], [4.572, 5.425, 14.79], [0.58, 0.2, 6.67], [6.09, 7.26, 15.279], [1.262, 1.297, 7.673], [8.175, 3.65, 8.102], [7.003, 2.709, 5.863], [6.678, 3.44, 10.222], [3.838, 7.624, 10.378], [0.353, 3.848, 6.513], [1.536, 0.612, 9.102], [5.041, 6.431, 7.58], [5.424, 1.839, 12.481], [3.737, 4.37, 6.743], [1.202, 5.522, 12.612], [5.783, 1.675, 6.172], [3.136, 2.977, 6.178], [0.589, 6.849, 16.546], [4.432, 2.27, 5.445], [3.015, 2.428, 13.156], [7.929, 3.869, 6.515], [3.467, 6.08, 10.372], [1.593, 1.636, 10.442], [6.676, 9.743, 8.129], [6.801, 7.912, 6.387], [5.627, 1.62, 7.806], [6.175, 0.134, 5.73], [2.788, 3.08, 15.666], [0.434, 5.36, 7.13], [0.163, 8.031, 6.437], [10.256, 8.501, 9.615], [0.66, 9.077, 10.828], [6.402, 4.201, 12.759], [1.787, 4.708, 13.896], [0.928, 6.899, 7.343], [2.892, 5.455, 8.92], [7.207, 5.324, 6.405], [3.227, 9.668, 14.048], [2.071, 3.145, 14.231], [4.794, 5.186, 10.824], [0.516, 6.928, 13.026], [10.481, 2.018, 16.435], [1.634, -0.154, 21.182], [10.378, 7.952, 23.192], [10.312, 4.003, 16.458], [8.658, 0.374, 19.017], [3.381, 1.263, 21.666], [10.004, 6.419, 19.556], [0.607, 0.08, 16.919], [6.883, -0.107, 23.137], [9.128, 1.191, 15.121], [10.379, 6.511, 21.669], [8.034, 2.025, 12.721], [8.45, 5.687, 17.603], [8.635, 4.527, 19.231], [5.13, 7.626, 21.378], [3.9, 8.189, 14.203], [1.452, -0.076, 18.796], [6.932, 10.025, 14.995], [5.131, 9.099, 22.767], [8.642, 5.098, 21.183], [3.38, -0.106, 23.138], [8.627, 7.624, 21.381], [5.583, 10.232, 18.712], [5.368, 8.547, 17.425], [8.496, 5.478, 14.792], [6.877, 7.952, 23.195], [5.13, 2.377, 21.375], [6.882, 5.142, 23.138], [5.131, 3.849, 22.766], [1.685, 3.652, 19.285], [8.582, 7.988, 16.65], [10.383, 5.143, 23.142], [3.381, 5.144, 23.14], [3.381, 7.954, 23.193], [8.642, -0.154, 21.183], [1.633, 5.096, 21.183], [10.383, -0.108, 23.14], [8.542, 7.541, 18.812], [10.258, 3.536, 19.469], [8.631, 2.375, 21.38], [3.436, 2.973, 19.903], [10.462, 1.022, 19.616], [2.247, 5.011, 17.99], [1.63, 7.624, 21.382], [6.828, 0.996, 19.609], [3.55, 1.504, 16.846], [3.379, 6.514, 21.668], [6.878, 6.513, 21.669], [1.631, 9.099, 22.768], [4.539, 3.102, 17.484], [1.661, 9.452, 13.706], [3.5, 0.247, 18.65], [5.135, -0.15, 21.182], [10.383, 2.702, 23.19], [8.631, 9.098, 22.768], [6.879, 2.703, 23.191], [1.634, 2.374, 21.378], [1.633, 3.848, 22.767], [7.3, 1.198, 16.058], [3.383, 2.702, 23.192], [7.046, 6.243, 19.623], [5.14, 3.856, 19.218], [6.88, 1.265, 21.667], [9.724, 9.164, 18.774], [7.479, 10.124, 17.486], [8.634, 3.848, 22.767], [5.278, 7.15, 18.903], [7.017, 3.453, 19.309], [9.761, 1.209, 13.158], [10.382, 1.261, 21.666], [5.132, 5.099, 21.181], [5.459, 0.87, 17.023], [3.453, 6.933, 16.464], [9.534, 9.74, 13.088], [9.578, 5.623, 16.131], [3.791, 4.667, 16.522], [3.85, 10.314, 12.629], [5.182, 5.447, 17.975], [6.588, 5.302, 14.53], [0.413, 8.723, 12.602], [1.717, 2.049, 17.912], [4.425, 9.382, 10.685], [6.809, 8.678, 19.454], [2.084, 6.857, 17.688], [8.736, 1.852, 17.522], [6.947, 8.705, 16.169], [0.65, 1.226, 11.682], [10.478, 8.736, 16.831], [3.426, 6.91, 19.506], [1.693, 8.541, 18.22], [3.407, 0.191, 15.265], [6.547, 2.679, 14.831]]}, "run_times": ["melt and quench of 2 cells with the learned potential PET-MAD, 64 runs (164 atoms): 3,174 to 5,339 s each on 4 vCPUs (AMD EPYC, Intel Xeon).", "r²SCAN relaxation, 128 runs (164 atoms): 105 to 850 s each on 16 vCPUs (AMD EPYC, Intel Xeon).", "HSE06 single point, 4 runs (164 atoms): 424 to 1,184 s each on 16 vCPUs (AMD EPYC, Intel Xeon)."]}